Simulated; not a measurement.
{"formula": "Ir4Ga8B", "space_group": "I4_1/acd", "property": "Bader charges", "method": {"name": "r²SCAN, with Bader's analysis of the density", "program": "our DFT code", "known_error": "In our tests on over 100 crystals, our DFT code's and VASP's mean charges of an element differed by 0.01 e in the median, and by about 0.3 e at most, in perchlorates, where our DFT code's match a calculation with all the electrons."}, "notes": ["A Bader charge is not an oxidation state: in a salt it's usually smaller, and in an alloy it also counts how the atoms share the space.", "Our own script averages the atoms' charges, and gives any maximum of the density on a bond between two like atoms of a non-metal or metalloid to those atoms.", "Electrons between the atoms, as in an electride, count as an atom's unless the density has a maximum there.", "The values leave out spin–orbit coupling."], "structure": {"origin_choice": 2, "cell": {"a": 8.532, "c": 21.094}, "sites": [["Ir", "16d", 0, 0.25, 0.0228], ["Ir", "16f", 0.1763, 0.4263, 0.125], ["Ga", "32g", 0.0614, 0.035, 0.3117], ["Ga", "32g", 0.0638, 0.0346, 0.4406], ["B", "8b", 0, 0.25, 0.125]], "relaxed_in": "r²SCAN", "starting_structure": "a measured one from the Crystallography Open Database"}, "values": {"mean_charges_e": {"Ir": -1.18, "Ga": 0.57, "B": 0.17}, "mean_basin_volumes_Å3": {"Ir": 20.3, "Ga": 12.9, "B": 7.3}}, "ground_state": {"method": "r²SCAN", "program": "our DFT code", "energy_above_hull_meV_per_atom": 0, "magnetic_order": "none"}, "notes_on_the_results": {"notes": ["The remaining notes are on the crystal's structure and ground state.", "The ground state's Fermi level lies about 0.7 eV below a gap of about 0.5 eV, with 4 holes between them for every 52 atoms."]}, "run_times": {"this_property": ["Our DFT code, r²SCAN single point with Bader charges (52 atoms, 147 k-points): 90 s on 16 vCPUs (Intel Xeon)."]}}